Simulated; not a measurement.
{"formula": "Mg3RhAu", "space_group": "Cmcm", "property": "relaxed structure and formation energy", "method": {"name": "r²SCAN", "program": "dft", "known_error": "On alloys and other crystals with few anions or none in our tests, it missed measured formation enthalpies by 0.05 eV per atom and volumes by 1.5% on average. Its competing phases and elements may have used any of our builds. Put on one zero, their energies agreed within 0.13 meV per atom in nine of ten, but about one magnetic run in fifty ended in another state."}, "notes": ["A learned potential took the relaxation's first steps, and DFT finished it. No distortion of lower symmetry was looked for, except any that an order of spins or orbitals brings, so the crystal may be unstable against one.", "The values with spin–orbit coupling rest on a further run, with no atom moved. All the others leave it out.", "The hull is built from a list of measured and predicted phases of these elements, in the same method. Most of those were relaxed by a learned potential and then loosely by DFT, which in a few left the potential's cell as it was.", "In our tests the cohesive energies of 22 transition metals missed by 0.4 eV per atom on average, and a compound carries its elements' errors in proportion.", "The states at the Fermi level are averaged over about 0.1 eV.", "A label such as Mg1 counts that element's sites, in the structure's order.", "The formation energy is relative to hcp Mg, fcc Rh and fcc Au.", "Our list of phases has no other structure of this formula, so none was compared."], "caution": "Some of these results are doubtful; see the notes after them.", "structure": {"cell": {"a": 4.577, "b": 16.163, "c": 4.578}, "sites": [["Mg", "4c", 0, 0.0613, 0.25], ["Mg", "4c", 0, 0.2491, 0.25], ["Mg", "4c", 0, 0.4347, 0.25], ["Rh", "4c", 0, 0.8485, 0.25], ["Au", "4c", 0, 0.655, 0.25]], "relaxed_in": "r²SCAN", "before_relaxation": {"source": "a calculated one from the Alexandria database", "space_group": "Cmcm", "cell": {"a": 4.643, "b": 16.08, "c": 4.649}, "sites": [["Mg", "4c", 0, 0.0597, 0.25], ["Mg", "4c", 0, 0.2488, 0.25], ["Mg", "4c", 0, 0.4355, 0.25], ["Rh", "4c", 0, 0.8499, 0.25], ["Au", "4c", 0, 0.6538, 0.25]]}}, "values": {"formation_energy_eV_per_atom": -0.475, "energy_above_hull_meV_per_atom": 46, "cohesive_energy_eV_per_atom": 3.27, "band_gap_eV": 0.0, "states_at_fermi_level_per_eV_per_atom": 0.35, "unenhanced_sommerfeld_coefficient_mJ_per_K2_per_mol_of_atoms": 0.84, "density_g_per_cm3": 7.31, "volume_Å3_per_atom": 16.94, "magnetic_order": "none", "formation_energy_with_spin_orbit_eV_per_atom": -0.482, "band_gap_with_spin_orbit_eV": 0.0, "states_at_fermi_level_with_spin_orbit_per_eV_per_atom": 0.36, "dimensions_of_bonding": 3, "is_polar": false, "nearest_neighbours_Å": {"Mg–Rh": 2.68, "Mg–Au": 2.71}, "neighbours": {"Mg1": "2 Rh at 2.71 Å, 2 Au at 2.74 Å and 9 Mg at 3.03 to 3.24 Å", "Mg2": "4 Au (2 at 2.75 and 2 at 2.76 Å), 4 Rh (2 at 2.78 and 2 at 2.80 Å) and 6 Mg (1 at 3.00, 1 at 3.04 and 4 at 3.24 Å)", "Mg3": "2 Rh at 2.68 Å, 2 Au at 2.71 Å and 9 Mg at 3.00 to 3.24 Å", "Rh": "8 Mg at 2.68 to 2.80 Å and 1 Au at 3.13 Å", "Au": "8 Mg at 2.71 to 2.76 Å and 1 Rh at 3.13 Å"}, "lowest_mixture_of_other_formulas": [{"formula": "Mg3Rh2Au", "space_group": "Cmmm", "share_of_atoms": 0.4, "formation_energy_eV_per_atom": -0.576, "structure_is_from": "Alexandria"}, {"formula": "Mg2Au", "space_group": "Pnma", "share_of_atoms": 0.4, "formation_energy_eV_per_atom": -0.512}, {"formula": "Mg2Rh", "space_group": "I4/mmm", "share_of_atoms": 0.2, "formation_energy_eV_per_atom": -0.429, "structure_is_from": "the Materials Project"}], "energy_above_that_mixture_meV_per_atom": 46}, "notes_on_the_results": {"notes": ["In a separate calculation of its elastic constants at 0 K, a strain lowered the structure's energy, so it came out mechanically unstable. These values are for it undistorted.", "No lower state came from starting with parallel or opposed spins."]}, "run_times": {"relaxation_and_ground_state": ["The learned potential PET-MAD, first guess at the structure, which DFT may not use (10 atoms): 9 s on 4 vCPUs (AMD EPYC).", "r²SCAN single point, 9 runs (10 atoms): from 11 s (216 k-points, light settings) to 31 s (216 k-points, spin-polarised, light settings) on 4 vCPUs (AMD EPYC), summing to 2.7 min.", "r²SCAN single point, 4 runs (20 atoms, spin-polarised, light settings): from 15 s (108 k-points) to 31 s (144 k-points) on 16 vCPUs (AMD EPYC), summing to 80 s.", "r²SCAN relaxation (10 atoms, 216 k-points, 6 steps): 14 s on 16 vCPUs (AMD EPYC).", "r²SCAN single point with band energies (10 atoms, 280 k-points, bands at 228 k-points): 10 s on 16 vCPUs (AMD EPYC).", "r²SCAN single point with density of states (10 atoms, 100 k-points, 800-point k-mesh for the density of states): 9 s on 16 vCPUs (AMD EPYC).", "r²SCAN+SOC single point with density of states (10 atoms, 100 k-points, 800-point k-mesh for the density of states): 21 s on 16 vCPUs (AMD EPYC).", "Together these used 47 vCPU-minutes."]}}